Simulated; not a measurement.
{"formula": "Ca2(O2)F2", "space_group": "C2/m", "property": "surface energy and band edges", "of": {"face": "(1 1 0)", "termination": "F, with Ca at 1.21 Å beneath it as cut"}, "method": {"name": "r²SCAN on a slab, with HSE06 for the band edges that are marked so", "program": "dft", "known_error": "In our tests on ten faces, ionisation energies were on average 0.4 eV off in HSE06 and 0.8 in r²SCAN, and up to 1.1 and 1.7 too low (MgO), and seven faces' affinities 0.3 and 0.4 eV off on average, and up to 0.9 and 1.2; the surface energy is untested."}, "notes": ["The band edges are the crystal's own, and leave out the face's states in the gap.", "The cut isn't flat, but goes round some atoms.", "The cut breaks 17.1 Ca–F (2.34 to 2.38 Å) and 8.5 Ca–O (2.42 Å) bonds per nm², for the two new faces together.", "The slab is bare and stoichiometric. A learned potential (PET-OMat) chose its cut and starting positions, from which r²SCAN relaxed it, with its middle held. A reconstruction may have been missed.", "The remaining notes are on the crystal's structure and ground state.", "The gap in r²SCAN is typically 20 to 30% too narrow, by our tests."], "structure": {"cell": {"a": 6.399, "b": 3.93, "c": 6.289, "beta": 97.87}, "sites": [["Ca", "4i", 0.2046, 0, 0.254], ["O", "4i", 0.4294, 0, 0.5849], ["F", "4i", 0.1573, 0, 0.8716]], "relaxed_in": "r²SCAN", "starting_structure": "a calculated one from the Open Quantum Materials Database", "slab": {"atoms": 42, "thickness_A": 23.4, "surface_cell": {"a": 3.75, "b": 6.29, "gamma": 96.7}}}, "values": {"surface_energy_J_per_m2": 0.92, "ionisation_energy_eV": 6.44, "electron_affinity_eV": 2.21, "ionisation_energy_hse06_eV": 7.36, "electron_affinity_hse06_eV": 1.55, "gap_at_face_eV": 3.86, "filled_surface_states_above_valence_top_eV": 0.37, "tensile_surface_stress_averaged_over_directions_N_per_m": 1.2, "outer_atoms_move_out_from_slab_middle_A": {"F": -0.26}}, "ground_state": {"method": "r²SCAN", "program": "dft", "energy_above_hull_meV_per_atom": 5, "magnetic_order": "none"}, "run_times": {"this_property": ["The learned potential PET-OMat, first guess at the structure, which DFT may not use (6 atoms): 7 s on 4 vCPUs (AMD EPYC).", "The learned potential PET-OMat, screening and relaxations of candidate slabs, 3 runs (at most 128 atoms): from 40 s (1 face) to 2.2 min (12 faces) on 16 vCPUs, summing to 3.7 min.", "r²SCAN relaxation in a fixed cell (12 atoms, 25 k-points, cell with vacuum, 4 steps): 12 s on 4 vCPUs (AMD EPYC).", "r²SCAN relaxation in a fixed cell, 5 runs (cell with vacuum): from 5 s (18 atoms, 25 k-points, 2 steps) to 21 s (42 atoms, 15 k-points, 3 steps) on 16 vCPUs (AMD EPYC), summing to 72 s.", "r²SCAN single point, 8 runs: from 6 s (6 atoms, 144 k-points) to 27 s (30 atoms, 8 k-points, cell with vacuum) on 4 vCPUs (AMD EPYC), summing to 1.9 min.", "r²SCAN single point, 4 runs (cell with vacuum): from 14 s (30 atoms, 18 k-points) to 20 s (42 atoms, 24 k-points) on 16 vCPUs (AMD EPYC), summing to 70 s.", "r²SCAN single point with band energies, 3 runs (cell with vacuum): from 7 s (18 atoms, 36 k-points, bands at 34 k-points) to 49 s (42 atoms, 24 k-points, bands at 35 k-points) on 16 vCPUs (AMD EPYC), summing to 94 s.", "r²SCAN single point with band energies, 2 runs (6 atoms, bands at 1 k-point): 5 s (64 k-points) and 5 s (108 k-points) on 4 vCPUs (AMD EPYC).", "HSE06 single point with band energies (6 atoms, 64 k-points, bands at 4 k-points): 7 s on 16 vCPUs (AMD EPYC).", "HSE06 single point, 3 runs (cell with vacuum): from 11 s (12 atoms, 16 k-points) to 36 s (30 atoms, 8 k-points) on 16 vCPUs (AMD EPYC), summing to 79 s.", "Together these used 2.6 vCPU-hours.", "These runs were for 3 cuts of its faces together."]}}